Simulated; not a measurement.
{"property": "core-level binding energies and their shifts (XPS)", "surface": "bare Ge(100), with buckled dimers (p(2×2))", "species": "H2Se (hydrogen selenide), after a reaction on the surface. It is split into HSe (bonded to the surface's Ge) and H (bonded to the surface's Ge). Within the adsorbate 1 Se–H bond opened.", "structure_from": "r²SCAN+rVV10 in our DFT code relaxed it, after a search with a learned potential. That search was for the whole adsorbate and met this product on the way, so other products may lie lower, and the barrier to it wasn't calculated. In that functional it lies at -1.76 eV from the clean slab and the free adsorbate.", "series": ["Core levels of the products of the adsorption of the hydrides of Ge, As, Se and Br on bare Ge(100), with buckled dimers (p(2×2)), changing the element", "Core levels of the products of the adsorption of the hydrides of group 16 on bare Ge(100), with buckled dimers (p(2×2)), changing the element"], "slab": "The slab was cut from the bulk crystal, with 7 atomic layers and an H-capped back. The lowest 2 layers and their H are held. Here its cell has 56 Ge, 18 H and Se in all, on 1.28 nm², which makes 0.78 of the added species per nm². The p(2×2) buckling stands in for the real face's closely related c(4×2).", "definition": "A binding energy is the energy that takes one electron out of that atom's core shell, with the other electrons relaxed and the nuclei held, as in the main line of an X-ray photoelectron spectrum (XPS). It counts from the clean face's vacuum level, with the substrate's own lines held where they are on the clean face, as spectra are aligned in practice. A measured spectrum counts from the sample's Fermi level, and so lies several eV lower, so it's the distances between the lines here, the substrate's included, that compare with one. A shift is this line less the other, so that a positive one is a higher binding energy. Its initial-state part is the change in the depth of the shell's Kohn–Sham level without a hole, and its final-state part is the rest, which is negative where the hole is better screened. Satellites, multiplets and vibrations are left out.", "method": "Plane-wave PAW DFT in VASP 6.6.1, in r²SCAN, HSE06 and PBEsol, all on that one structure, with a cutoff of 450 eV, real-space projectors, Gaussian smearing of 0.05 eV, a shifted 2×2 mesh, and the Coulomb kernel cut off across the vacuum. The PAW files are Ge_d, H and Se_GW. Each energy is the difference of two self-consistent total energies, with and without the hole (ΔSCF). The hole is spherical and has no spin, and the rest of the core is frozen. The runs have no spin. The electron leaves the slab. Our own classical correction turns the thin slab, with a hole in every cell, into a thick solid with one hole. It treats the hole as a charge in a layered dielectric (after Komsa and Pasquarello, Phys. Rev. Lett. 110, 095505, 2013), whose permittivity is the slab's own answer to a field in r²SCAN. With a hole the bands' fillings are held, with few or no empty bands, so VASP's warnings of too few bands and of their order are expected. The energy is minimised until a step gains under 3 meV, or for at most 16 steps (twice, if those still gain over 30), in PBEsol from the ground state's orbitals, and then in each other functional from the last one's. That aims at the state which grows out of the ground state, though where the hole pulls an empty level down, electrons can drift into it. Ge's 3d shell is in the valence, so a hole in its 3p shell stands in for one in 3d. HSE06 took one point of that mesh, plus r²SCAN's change from there to the whole mesh. Charges are Bader's, from critic2, and count the hole's own. They're only a rough guide to a shift, since a hole makes its atom's basin swell, and the border between two atoms of one element moves easily. So a species' gain of Bader electrons overstates what the hole draws from the slab, most of all where its atom is bonded to the surface. A bond here is a distance within about 0.4 Å of the sum of two covalent radii.", "scale": "The calculation gives only differences, so each functional is made to match one measured line of each element, which no shift depends on: Se 3d5/2 at 53.1 eV from the Fermi level in 2H-NbSe₂ (as given by Merentsov et al., 2023), with HSE06 made to match r²SCAN on H2Se gas instead; Ge 3d5/2 at 36.85 eV in GeH4 gas (our estimate from the unresolved doublet's 36.9 eV in Perry and Jolly, 1973, on a later calibration). ", "known_errors": "Our lab check was on bare and ended faces of Si, Ge, diamond and SiC, small organic molecules on Si and Ge, and bare III–V faces. r²SCAN missed 31 measured shifts between two lines of one element in one sample by 0.12 eV on average, or 25% of their mean size (HSE06 by 0.12 eV and PBEsol by 0.14 eV), and by 0.6 at most, and had the right sign in 24 of the 25 of 0.2 eV or more. It missed 6 distances between lines of unlike elements by 0.17 eV on average, or 0.06% (HSE06 by 0.16 eV and PBEsol by 0.24 eV), and by 0.3 at most. In a change of those from one species or surface to another it missed by 0.23 eV, or 25% of the changes' mean size. That met our own marks. It had no case like this one, with such a species on this sort of substrate, so these values' errors may be larger. The scale of Se is set in a metallic crystal, and carries over to other materials less well. On such scales r²SCAN's binding energies of gases were off from measurements by -0.1 to +0.1 eV for Sn, -1.2 to -0.3 eV for Ti, -1.1 to -0.3 eV for Cr, +0.3 to +0.4 eV for Fe and +0.2 to +0.9 eV for Co (at most 0.3%), and no other element was tested. A distance between such a line and another element's has that error too, and shifts between like compounds should be surer. On the molecules by which we chose the PAW files, r²SCAN's shifts differed on average from those of all-electron PySCF, whose whole core relaxes, by 0.03 eV for Se (2%; 2 molecules; 0.03 eV in the final-state part alone) and 0.04 eV for Ge (1%; 5 molecules; 0.10 eV in the final-state part alone). In tests on a few insulators and semiconductors, a line moved by 0.03 eV on average and 0.16 at most with the holes twice as far apart, at the same coverage (21 holes, in PBEsol); by 0.03 eV on average and 0.10 at most with a thicker slab (9 holes, in PBEsol); by 0.01 eV on average and 0.08 at most with a finer k-mesh (15 holes, in PBEsol); by 0.03 eV on average and 0.13 at most with a cutoff of 600 eV and exact projectors (9 holes, in r²SCAN). No shift of a surface species from a free molecule was checked against measurements, and such a one also has the error of the face's vacuum level. The lines are for this coverage, and include the field of the species in the other cells. In three PBEsol tests outside metals, a quarter of the coverage moved a line by 0.14 to 0.37 eV, or 14 to 27% of the species' change to the vacuum level. A line also depends on its structure: bonds 0.02 Å shorter moved one molecule's Hf 4f by 0.22 eV.", "substrate": {"about": "Its own lines are of a hole on one atom near the clean slab's middle, which is only 4 Å under its outermost atoms, moved by their initial-state shifts to the mean of that element's atoms there.", "binding_energy_eV": {"Ge 3d5/2": {"r²SCAN": 33.8, "HSE06": 33.82, "PBEsol": 33.82}}, "standard_deviation_of_those_atoms'_levels_in_r²SCAN_eV": {"Ge": 0.07}, "electronic_permittivity_in_the_slab's_middle_in_r²SCAN": 14.0, "change_of_the_vacuum_level_from_the_clean_face's_in_r²SCAN_eV": 0.19}, "lines": [{"line": "Se 3d5/2", "atom": "Se1", "which_is": "Se in HSe, bonded to H, and to Ge of the surface", "atoms_like_it_with_itself": 1, "bond_lengths_ang": {"H": [1.47], "surface Ge": [2.39]}, "height_over_the_clean_face's_outermost_heavy_atom_ang": 1.8, "binding_energy_eV": {"r²SCAN": 59.04, "HSE06": 59.01, "PBEsol": 58.8}, "shifts": [{"from": "free H2Se's Se bonded to 2 H", "eV": {"r²SCAN": -3.43, "HSE06": -3.47, "PBEsol": -3.42}, "initial-state_part_in_r²SCAN_eV": -0.39, "final-state_part_in_r²SCAN_eV": -3.04}], "in_r²SCAN": {"bader_charge_without_and_with_the_hole_e": [-0.24, -0.04], "species'_gain_of_bader_electrons_with_the_hole": 0.48, "correction_for_the_hole's_images_already_included_eV": 2.43}}, {"line": "Ge 3d5/2", "atom": "Ge2", "which_is": "surface Ge bonded to 3 Ge, and to Se of the species", "atoms_like_it_with_itself": 1, "bond_lengths_ang": {"Ge": [2.46, 2.47, 2.59], "species Se": [2.39]}, "height_over_the_clean_face's_outermost_heavy_atom_ang": -0.4, "binding_energy_eV": {"r²SCAN": 33.76, "HSE06": 33.79, "PBEsol": 33.8}, "shifts": [{"from": "the substrate's own line", "eV": {"r²SCAN": -0.03, "HSE06": -0.03, "PBEsol": -0.02}, "initial-state_part_in_r²SCAN_eV": -0.17, "final-state_part_in_r²SCAN_eV": 0.14}], "in_r²SCAN": {"bader_charge_without_and_with_the_hole_e": [0.21, -0.09], "correction_for_the_hole's_images_already_included_eV": 2.25}}, {"line": "Ge 3d5/2", "atom": "Ge3", "which_is": "surface Ge bonded to H and 3 Ge", "atoms_like_it_with_itself": 1, "bond_lengths_ang": {"H": [1.53], "Ge": [2.45, 2.45, 2.5]}, "height_over_the_clean_face's_outermost_heavy_atom_ang": -0.5, "binding_energy_eV": {"r²SCAN": 34.03, "HSE06": 34.09, "PBEsol": 34.01}, "shifts": [{"from": "the substrate's own line", "eV": {"r²SCAN": 0.23, "HSE06": 0.26, "PBEsol": 0.18}, "initial-state_part_in_r²SCAN_eV": 0.08, "final-state_part_in_r²SCAN_eV": 0.15}], "in_r²SCAN": {"bader_charge_without_and_with_the_hole_e": [0.31, 0.0], "correction_for_the_hole's_images_already_included_eV": 2.19}}], "agreement_of_the_functionals": {"shifts_whose_sign_they_agree_on": 2, "shifts_whose_sign_they_disagree_on": 0, "other_shifts_within_0.1_eV_of_zero_in_one_or_more": 1, "their_mean_span": "0.05 eV, or 4% of the shifts' mean size"}, "clean_face's_top_atoms'_binding_energies_in_r²SCAN_eV": ["Ge bonded to 3 Ge, 0.0 Å deep: 33.29", "Ge bonded to 4 Ge, 1.6 Å deep: 33.65", "Ge bonded to 3 Ge, 0.8 Å deep: 33.86"], "structure": {"about": "In Å, with z along the outward normal. The atoms with lines are numbered, and the rest of the species and the slab's nearest atoms follow.", "cell_ang": [[11.313, 0.0, 0.0], [0.0, 11.313, 0.0], [0.0, 0.0, 22.0]], "atoms": ["Se1 0.00 0.00 0.00", "Ge2 0.64 -0.71 -2.19", "Ge3 3.41 2.20 -2.27", "H -0.99 0.97 -0.50", "H 3.21 2.47 -0.77", "Ge 1.51 1.22 -3.45", "Ge 4.36 4.10 -3.49", "Ge -1.30 -1.65 -3.40", "Ge 5.16 0.45 -2.65", "Ge 2.45 -2.49 -1.74", "Ge 8.13 3.14 -1.80"]}, "run_times": ["the ground state of a slab in VASP, in PBEsol and then r²SCAN, with its answer to a field (75 atoms): 978 s on 16 vCPUs (Intel Xeon).", "the ground state of a slab in VASP, in PBEsol and then r²SCAN and then HSE06 (75 atoms): 2,175 s on 16 vCPUs (AMD EPYC).", "a core hole of a slab in VASP, in PBEsol and then r²SCAN, 3 runs (75 atoms): 489 to 703 s each on 16 vCPUs (AMD EPYC, Intel Xeon).", "a core hole of a slab in VASP, in PBEsol and then r²SCAN and then HSE06, 3 runs (75 atoms): 1,270 to 1,412 s each on 16 vCPUs (AMD EPYC, Intel Xeon)."]}